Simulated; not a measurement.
{"formula": "Sc2Au", "space_group": "P-62m", "property": "relaxed structure and formation energy", "method": {"name": "r²SCAN", "program": "our DFT code", "known_error": "On alloys and other crystals with few anions or none in our tests, it missed measured formation enthalpies by 0.05 eV per atom and volumes by 1.5% on average. Its competing phases and elements may have used any of our builds. Put on one zero, their energies agreed within 0.13 meV per atom in nine of ten, but about one magnetic run in fifty ended in another state."}, "notes": ["A learned potential took the relaxation's first steps, and DFT finished it. No distortion of lower symmetry was looked for, except any that an order of spins or orbitals brings, so the crystal may be unstable against one.", "The values with spin–orbit coupling rest on a further run, with no atom moved. All the others leave it out. In our tests on six compounds, our DFT code and VASP differed by 0.01 eV per atom on average in the coupling's effect on the formation energy.", "The hull is built from a list of measured and predicted phases of these elements, in the same method. Most of those were relaxed by a learned potential and then loosely by DFT, which in a few left the potential's cell as it was.", "In our tests the cohesive energies of 22 transition metals missed by 0.4 eV per atom on average, and a compound carries its elements' errors in proportion.", "The states at the Fermi level are averaged over about 0.1 eV.", "A label such as Sc1 counts that element's sites, in the structure's order.", "The formation energy is relative to hcp Sc (ferromagnetic in r²SCAN, unlike the real metal; the moments lower that metal by about 40 meV per Sc atom) and fcc Au."], "structure": {"cell": {"a": 6.993, "c": 4.584}, "sites": [["Sc", "3f", 0.4106, 0, 0], ["Sc", "3g", 0.7427, 0, 0.5], ["Au", "1a", 0, 0, 0], ["Au", "2d", "1/3", "2/3", 0.5]], "relaxed_in": "r²SCAN", "before_relaxation": {"source": "a calculated one from the Alexandria database", "space_group": "P-62m", "cell": {"a": 7.035, "c": 4.589}, "sites": [["Sc", "3f", 0.4113, 0, 0], ["Sc", "3g", 0.7441, 0, 0.5], ["Au", "1a", 0, 0, 0], ["Au", "2d", "1/3", "2/3", 0.5]]}}, "values": {"formation_energy_eV_per_atom": -0.647, "energy_above_hull_meV_per_atom": 68, "cohesive_energy_eV_per_atom": 4.47, "band_gap_eV": 0.0, "states_at_fermi_level_per_eV_per_atom": 0.56, "unenhanced_sommerfeld_coefficient_mJ_per_K2_per_mol_of_atoms": 1.32, "density_g_per_cm3": 7.36, "volume_Å3_per_atom": 21.57, "magnetic_order": "none", "formation_energy_with_spin_orbit_eV_per_atom": -0.687, "band_gap_with_spin_orbit_eV": 0.0, "states_at_fermi_level_with_spin_orbit_per_eV_per_atom": 0.59, "dimensions_of_bonding": 3, "is_polar": false, "nearest_neighbours_Å": {"Sc–Au": 2.64}, "neighbours": {"Sc1": "5 Au (1 at 2.87 and 4 at 3.12 Å) and 10 Sc (2 at 3.26, 4 at 3.40 and 4 at 3.66 Å)", "Sc2": "4 Au (2 at 2.64 and 2 at 2.91 Å) and 8 Sc (2 at 3.12, 2 at 3.26 and 4 at 3.40 Å) [distorted cuboctahedron]", "Au1": "9 Sc (3 at 2.87 and 6 at 2.91 Å)", "Au2": "9 Sc (3 at 2.64 and 6 at 3.12 Å)"}, "lowest_mixture_of_other_formulas": [{"formula": "Sc3Au", "space_group": "Pnma", "share_of_atoms": 0.667, "formation_energy_eV_per_atom": -0.506, "structure_is_from": "Alexandria"}, {"formula": "ScAu", "space_group": "Cmcm", "share_of_atoms": 0.333, "formation_energy_eV_per_atom": -0.86, "structure_is_by_analogy": true}], "energy_above_that_mixture_meV_per_atom": -22}, "notes_on_the_results": {"notes": ["The crystal lies 68 meV per atom above another structure of this formula, one from the Materials Project in space group Pnma. That structure has a formation energy of −0.715 eV per atom and 21.3 Å³ per atom, and is listed with 12 atoms in its primitive cell. On its own mesh of k-points, that structure's gap is zero in r²SCAN.", "The ScAu in the mixture lies 5 meV per atom below a measured form, which is in space group Pm-3m (COD 1510291).", "No lower state came from starting with parallel or opposed spins."]}, "run_times": {"relaxation_and_ground_state": ["The learned potential PET-MAD, first guess at the structure, which DFT may not use (9 atoms): 5 s on 4 vCPUs (AMD EPYC).", "Our DFT code, r²SCAN single point, 10 runs (9 atoms): from 22 s (200 k-points, light settings) to 97 s (200 k-points, spin-polarised, light settings) on 4 vCPUs (Intel Xeon), summing to 7.5 min.", "Our DFT code, r²SCAN single point, 2 runs (18 atoms, spin-polarised, light settings): 52 s (100 k-points) and 55 s (144 k-points) on 16 vCPUs (Intel Xeon).", "Our DFT code, r²SCAN relaxation (9 atoms, 216 k-points, 6 steps): 35 s on 4 vCPUs (Intel Xeon).", "Our DFT code, r²SCAN single point with band energies (9 atoms, 324 k-points, bands at 120 k-points): 29 s on 16 vCPUs (Intel Xeon).", "Our DFT code, r²SCAN single point with density of states (9 atoms, 175 k-points, 1,400-point k-mesh for the density of states): 62 s on 4 vCPUs (Intel Xeon).", "Our DFT code, r²SCAN+SOC single point with density of states (9 atoms, 175 k-points, 1,400-point k-mesh for the density of states): 66 s on 16 vCPUs (Intel Xeon).", "Together these used 91 vCPU-minutes."]}}